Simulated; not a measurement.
{"title": "On Ir(111) with an adatom, one Ir atom takes 1 hfac", "sort": "ligands on a metal's adatom", "process": "A model of a step in thermal atomic layer etching. Materials and reagents are varied systematically, so this pair needn't be a known or workable etch.", "surface": "Ir(111) with an adatom. The reacting atom is the added Ir. It starts with 3 Ir as neighbours.", "notation": "Each energy is that of its equation's right side less the left, so it's negative where energy is released. What isn't in square brackets is a gas. hfac is hexafluoroacetylacetonate.", "series": [{"series": "On metals with an adatom, a metal atom takes 1 hfac", "what_changes": "the surface", "here": "Ir(111) with an adatom"}, {"series": "On a face-centred cubic metal's (111) face with an adatom, a metal atom takes 1 hfac", "what_changes": "the metal", "here": "Ir"}, {"series": "On Ir(111) with an adatom, one Ir atom takes 1 of an anionic ligand", "what_changes": "the ligand", "here": "hfac"}, {"series": "On Ir(111) with an adatom, one Ir atom takes one hfac after another", "what_changes": "their number", "here": 1}], "method": {"slab": "The slab was cut from the crystal at r²SCAN+rVV10's lattice, with 3 atomic layers, of which the lowest is held at the bulk's places. One further atom sits where the crystal would go on. For this record DFT relaxed all but the 25 held atoms of the slab's 76 (Ir₇₆), in a periodic cell of 13.55 by 13.55 Å at 60° (1.59 nm²) that is 25 Å high.", "dft": "Plane-wave PAW DFT in our DFT code, with a cutoff of 570 eV (around which the plane waves fade out), a 3×3 mesh of k-points centred on Γ, Gaussian smearing of 0.1 eV and a dipole correction. Each gas is one molecule in a box, at the same cutoff. Structures were converged on r²SCAN+rVV10's own forces, to 0.03 eV/Å unless a doubt says otherwise, by our optimiser, in which a learned potential only chooses the next point. Each energy is then a single point with a search for lower electronic states, magnetic ones included. The values in rev-vdW-DF2 and RPBE are such single points on r²SCAN+rVV10's structures, and not those methods' own minima or saddles. RPBE has no dispersion term, so can put a state that dispersion binds, as it does a large adsorbed molecule, far too high.", "search": "Each changed surface was searched with the potential PET-MAD-S 1.6, learned from r²SCAN without spin, with D3(BJ) added, in 144 relaxations from random starts, short hot dynamics and ligands placed anew. The lowest forms were then annealed and ranked again by a second learned potential, for further starts. Only forms in which every ligand is whole and bonded to the reacting atom, and no other metal atom has moved by over 1.6 Å, were counted. Each ligand also had to be no more than 0.3 Å further from the adatom than from the terrace. Molecules' shapes and spins were searched with the learned potential OrbMol-v2. DFT relaxed the lowest one or few of each, and its own lowest is given. A lower form may exist.", "crystal": "The bulk crystal is Ir in the space group Fm-3m, relaxed in r²SCAN+rVV10, with a 21×21×21 mesh of k-points."}, "known_errors": ["This sort of step hasn't been checked against measurements on surfaces.", "A search with twice the effort and another seed led DFT to a form of one of the changed surfaces over 0.1 eV lower in 11 of 46 repeated cases (by up to 1.33 eV). Those repeats were made without any deeper search. On halides, slabs with 1.5 to 2.1 times the atoms changed 12 cases' energies by 0.076 eV on average (2.1% of their mean size), and by at most 0.22. VASP, on the same structures and where it found the same total moments, changed 26 cases' energies by 0.035 eV on average (1.3% of their mean size), and by at most 0.18. A finer k-mesh changed 24 cases' energies by 0.007 eV on average (0.2% of their mean size), and by at most 0.08.", "Molecules and crystals passed our check of the changes between like cases, against measured or tabulated enthalpies, which include the vibrations that these energies lack. r²SCAN+rVV10's mean errors, with their shares of the enthalpies' mean size, were 0.17 eV (5%) for 19 sublimations of halides, 0.10 eV (9%) for 13 gaseous dimers and adducts, 0.31 eV (33%) for 9 gas reactions that each exchange two to four F for Cl (half of it from InF₃ alone) and 0.33 eV (35%) for 4 reactions that form gaseous acetylacetonates. In the first two groups its values mostly lie above the enthalpies. On r²SCAN+rVV10's structures the four shares were 4, 8, 50 and 52% in HSE06-D3(BJ); 11, 10, 39 and 46% in rev-vdW-DF2; 43, 42, 41 and 53% in RPBE; 4, 5, 35 and 24% in ωB97M-V.", "Energies are electronic ones, extrapolated to no smearing, with no zero-point, thermal or entropy terms and no spin–orbit coupling. They hold for this slab and coverage, and the slab's size wasn't varied for this case.", "These are differences between minima. No barrier was calculated, nor any decomposition of the ligands, and each gas is the one written molecule, though some would condense or form larger ones."], "values": [{"quantity": "energy to take up the last ligand from its acid", "definition": "[the starting surface] + Hhfac → [the surface with 1 hfac on its Ir atom] + 0.5 H₂", "eV": {"r²SCAN+rVV10": -2.03, "rev-vdW-DF2": -1.72, "RPBE": -1.06}, "agreement": "The 2 methods with dispersion agree on the sign, and span 0.31 eV, or 15% of r²SCAN+rVV10's value. RPBE, without dispersion, has the same sign as r²SCAN+rVV10."}, {"quantity": "energy for the atom to leave with its ligands", "definition": "[the surface with 1 hfac on its Ir atom] → [the surface without its Ir atom] + Ir(hfac)", "eV": {"r²SCAN+rVV10": 5.53, "rev-vdW-DF2": 5.11, "RPBE": 4.08}, "agreement": "The 2 methods with dispersion agree on the sign, and span 0.42 eV, or 8% of r²SCAN+rVV10's value. RPBE, without dispersion, has the same sign as r²SCAN+rVV10."}, {"quantity": "energy of the whole removal from this site", "definition": "[the starting surface] + Hhfac → [the surface without its Ir atom] + Ir(hfac) + 0.5 H₂", "eV": {"r²SCAN+rVV10": 3.5, "rev-vdW-DF2": 3.39, "RPBE": 3.01}, "agreement": "The 2 methods with dispersion agree on the sign, and span 0.11 eV, or 3% of r²SCAN+rVV10's value. RPBE, without dispersion, has the same sign as r²SCAN+rVV10."}, {"quantity": "energy of the whole removal from the bulk crystal", "definition": "[one Ir atom's share of the bulk crystal] + Hhfac → Ir(hfac) + 0.5 H₂", "eV": {"r²SCAN+rVV10": 5.63, "rev-vdW-DF2": 5.37, "RPBE": 4.8}, "agreement": "The 2 methods with dispersion agree on the sign, and span 0.26 eV, or 5% of r²SCAN+rVV10's value. RPBE, without dispersion, has the same sign as r²SCAN+rVV10."}], "notes": ["In rev-vdW-DF2 the atoms' moments differ much from r²SCAN+rVV10's in the starting surface.", "In RPBE the atoms' moments differ much from r²SCAN+rVV10's in the starting surface."], "states": {"about": "All of these are r²SCAN+rVV10's, unless a key names another method. An atom's number is its place in the cell, and a bonded neighbour is any atom within about 1.3 times the sum of the covalent radii. Atoms' moments are Hirshfeld's. Where a molecule has no bound empty level, its LUMO is a state of its box. A d band's centre is taken from 10 eV below the Fermi level to 5 eV above. The dipole is the whole cell's, and is positive where its positive end is on top. Numbers differ from state to state. Positions are those of the reacting atom, its ligands and their bonded neighbours, or of the atoms around a vacancy, with the vacuum along +z.", "each": [{"state": "the starting surface", "formula": "Ir₇₆", "bonded_neighbours_Å": {"Ir76": "Ir64 2.47, Ir63 2.47, Ir68 2.47"}, "bonds_that_tie_it_to_the_surface_Å": {"Ir76": [2.47, 2.47, 2.47]}, "bader_charges_e": {"Ir76": -0.07}, "moments_muB": {"cell": 1.5, "Ir76": 0.87}, "work_function_eV": 5.13, "d_band_centres_from_the_fermi_level_eV": {"Ir76": -1.83}, "dipole_e_Å": 0.3, "positions_Å": "Ir63 8.08 4.66 10.39; Ir64 10.90 4.66 10.39; Ir68 9.49 7.10 10.39; Ir76 9.49 5.48 12.26"}, {"state": "the surface with 1 hfac on its Ir atom", "formula": "Ir₇₆C₅HO₂F₆", "other_starts_relaxed_by_dft_lie_higher_by_eV": [0.0, 0.0, 0.06], "bonded_neighbours_Å": {"Ir76": "O89 2.03, O77 2.05, Ir68 2.46, Ir69 2.47, Ir64 2.53"}, "bonds_that_tie_it_to_the_surface_Å": {"Ir76": [2.46, 2.47, 2.53]}, "ligands'_bonds_to_metal_atoms_Å": ["hfac: O77–Ir76 2.05, O89–Ir76 2.03"], "rise_from_its_starting_place_Å": -0.05, "bader_charges_e": {"Ir76": 0.51, "O77": -1.12, "O89": -1.11, "sum over the ligands": -0.6}, "work_function_eV": 5.22, "d_band_centres_from_the_fermi_level_eV": {"Ir76": -2.18}, "dipole_e_Å": 0.22, "positions_Å": "Ir64 10.84 4.59 10.38; Ir68 9.41 7.10 10.35; Ir69 12.27 7.10 10.36; Ir76 10.84 6.34 12.21; O77 10.87 7.92 13.52; C78 10.82 7.88 14.78; C79 10.85 9.28 15.41; F80 9.83 10.02 14.94; F81 11.99 9.91 15.09; F82 10.75 9.24 16.74; C83 10.75 6.75 15.60; C84 10.73 5.48 15.06; C85 10.65 4.26 15.99; F86 11.70 3.46 15.78; F87 10.64 4.61 17.28; F88 9.54 3.56 15.73; O89 10.76 5.13 13.83; H90 10.71 6.87 16.67"}, {"state": "Hhfac", "formula": "C₅H₂O₂F₆", "bonded_neighbours_Å": {"H1": "O14 1.01"}, "bader_charges_e": {"H1": 0.65, "O14": -1.16}}, {"state": "H₂", "formula": "H₂", "bonded_neighbours_Å": {"H1": "H2 0.74"}, "bader_charges_e": {"H1": 0.0, "H2": 0.0}}, {"state": "the surface without its Ir atom", "formula": "Ir₇₅", "work_function_eV": 5.44, "dipole_e_Å": 0.0}, {"state": "Ir(hfac)", "formula": "IrC₅HO₂F₆", "other_starts_relaxed_by_dft_lie_higher_by_eV": [0.0, 0.0, 0.0], "bonded_neighbours_Å": {"Ir1": "O2 1.87, O14 1.87"}, "bader_charges_e": {"Ir1": 0.65, "O2": -1.03, "O14": -1.03}, "homo_lumo_gap_eV": {"r²SCAN+rVV10": 1.9}, "positions_Å": "Ir1 6.58 7.48 10.45; O2 7.40 6.84 8.89; C3 8.06 7.70 8.18; C4 8.67 7.06 6.95; F5 7.71 6.55 6.16; F6 9.48 6.04 7.29; F7 9.38 7.93 6.23; C8 8.24 9.05 8.45; C9 7.74 9.76 9.54; C10 8.02 11.24 9.70; F11 6.87 11.94 9.71; F12 8.78 11.72 8.71; F13 8.65 11.49 10.86; O14 7.01 9.30 10.50; H15 8.83 9.61 7.74"}]}, "run_times": ["r²SCAN+rVV10 relaxation in our DFT code, with the learned potential PET-MAD choosing the steps, 5 runs (76 to 90 atoms): 718 to 1,731 s each on 32 vCPUs (AMD EPYC).", "r²SCAN+rVV10 single point in our DFT code, with a search for lower electronic states, 5 runs (76 to 90 atoms): 887 to 1,621 s each on 32 vCPUs (AMD EPYC, Intel Xeon).", "rev-vdW-DF2 single point in our DFT code, with a search for lower electronic states (76 atoms): 478 s on 32 vCPUs (AMD EPYC).", "RPBE single point in our DFT code, with a search for lower electronic states (76 atoms): 606 s on 32 vCPUs (Intel Xeon).", "search for low forms with the learned potential PET-MAD and D3(BJ), 2 runs (75 to 90 atoms): 1,836 to 2,001 s each on 16 vCPUs (AMD EPYC).", "anneals by molecular dynamics, and relaxations with a learned potential, and not DFT, 2 runs (75 to 90 atoms): 46 to 77 s each on one shared H100.", "rev-vdW-DF2 single point in our DFT code, with a search for lower electronic states, 2 runs (75 to 90 atoms): 923 to 1,136 s each on 16 vCPUs (AMD EPYC).", "RPBE single point in our DFT code, with a search for lower electronic states, 2 runs (75 to 90 atoms): 680 to 840 s each on 16 vCPUs (AMD EPYC).", "search for a molecule's low forms with the learned potential OrbMol-v2, 3 runs (2 to 15 atoms): 16 to 111 s each on 8 vCPUs (AMD EPYC, Intel Xeon).", "r²SCAN+rVV10 relaxation of a molecule in our DFT code, with the learned potential OrbMol-v2 choosing the steps, 7 runs (2 to 15 atoms): 10 to 679 s each on 16 vCPUs (AMD EPYC).", "r²SCAN+rVV10 single point of a molecule in our DFT code, with a search for lower electronic states, 5 runs (15 atoms): 29 to 132 s each on 16 vCPUs (AMD EPYC).", "rev-vdW-DF2 single point of a molecule in our DFT code, with a search for lower electronic states, 2 runs (15 atoms): 20 to 92 s each on 16 vCPUs (AMD EPYC, Intel Xeon).", "RPBE single point of a molecule in our DFT code, with a search for lower electronic states, 2 runs (15 atoms): 13 to 53 s each on 16 vCPUs (AMD EPYC, Intel Xeon).", "r²SCAN+rVV10 single point of a molecule in our DFT code, with a search for lower electronic states (2 atoms): 37 s on 8 vCPUs (AMD EPYC).", "rev-vdW-DF2 single point of a molecule in our DFT code, with a search for lower electronic states (2 atoms): 16 s on 8 vCPUs (AMD EPYC).", "RPBE single point of a molecule in our DFT code, with a search for lower electronic states (2 atoms): 8 s on 8 vCPUs (AMD EPYC).", "r²SCAN+rVV10 relaxation in our DFT code, with the learned potential PET-MAD choosing the steps (75 atoms): 229 s on 16 vCPUs (AMD EPYC).", "r²SCAN+rVV10 single point in our DFT code, with a search for lower electronic states (75 atoms): 2,100 s on 16 vCPUs (AMD EPYC).", "r²SCAN+rVV10 single point of the bulk crystal in our DFT code, with a search for lower electronic states (1 atoms): 9 s on 16 vCPUs (AMD EPYC).", "rev-vdW-DF2 single point of the bulk crystal in our DFT code, with a search for lower electronic states (1 atoms): 8 s on 16 vCPUs (AMD EPYC).", "RPBE single point of the bulk crystal in our DFT code, with a search for lower electronic states (1 atoms): 6 s on 16 vCPUs (AMD EPYC)."]}